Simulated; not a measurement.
{"formula": "NiTi3Sn2(PO4)6", "space_group": "R3", "property": "Mössbauer parameters", "of": {"nucleus": "119Sn"}, "method": {"name": "r²SCAN", "program": "dft", "known_error": "In our tests its isomer shifts missed 27 measured ones by 0.12 mm/s on average, and its splittings were typically a quarter off, and too large for tin(II)."}, "notes": ["Those differ slightly, which adds to the error of any difference between the runs, and can by itself fail a check.", "The parameters are for atoms at rest. Velocities are for the γ ray of 23.87 keV. They are calculated without the U, on the structure and in the magnetic order that r²SCAN+U gave. The splitting has the sign of eQVzz, for the excited level's tabulated quadrupole moment Q of −132 mb (Stone, IAEA, INDC(NDS)-0833, 2021). A site's number counts its element's sites in the structure's order.", "The hyperfine field rests on the calculated magnetic order, leaves out its orbital and dipolar parts, and isn't given as a value. At Sb in Pd₂MnSb it was 15% too large (Phys. Rev. C 13, OSTI 7362589).", "The isomer shift is against CaSnO₃ or SnO₂, from the density at the nucleus by a straight line that is fitted to the measured shifts of 27 sites. How well it ranks similar crystals hasn't been tested.", "Spin–orbit coupling is left out, which can move the gradients at and beside Sn. In our tests it moved some heavy elements' by next to nothing, and Bi's in Bi₂Se₃ by over half.", "The gradients are those of the magnetic state, whose order, uneven filling of the orbitals or slight distortion can give a site a gradient or an asymmetry that the structure's symmetry forbids.", "The remaining notes are on the crystal's structure and ground state.", "In our tests on oxides of divalent Mn or Ni, the gap in r²SCAN with a U was mostly too narrow, by up to 1.8 eV.", "r²SCAN+U can choose the wrong magnetic order, or give one to a crystal that really has none."], "caution": "The crystal's structure or ground state is in some doubt; see the notes after the results.", "structure": {"cell": {"a": 8.331, "c": 23.293}, "sites": [["Ni", "3a", 0, 0, 0.0078], ["Ti", "3a", 0, 0, 0.1949], ["Ti", "3a", 0, 0, 0.4967], ["Ti", "3a", 0, 0, 0.7035], ["Sn", "3a", 0, 0, 0.3338], ["Sn", "3a", 0, 0, 0.877], ["P", "9b", 0.0036, 0.29, 0.0984], ["P", "9b", 0.0523, 0.6715, 0.2675], ["O", "9b", -0.006, 0.8069, 0.5449], ["O", "9b", 0.0644, 0.213, 0.7492], ["O", "9b", -0.0112, 0.8181, 0.2607], ["O", "9b", 0.0887, 0.235, 0.051], ["O", "9b", 0.1788, 0.7281, 0.3195], ["O", "9b", 0.1619, 0.4619, 0.8211], ["O", "9b", 0.1345, 0.4921, 0.1155], ["O", "9b", 0.1883, 0.733, 0.6088]], "relaxed_in": "r²SCAN+U (U = 2.4 eV on Ni and 1.4 eV on Ti)", "starting_structure": "a calculated one from the Materials Project"}, "values": {"sites": {"Sn1": {"isomer_shift_mm_per_s": 3.97, "quadrupole_splitting_mm_per_s": 1.77, "Vzz_1e21_V_per_m2": -21.3, "asymmetry": 0, "Vzz_axis": "along c", "contact_hyperfine_field_T": null}, "Sn2": {"isomer_shift_mm_per_s": 3.51, "quadrupole_splitting_mm_per_s": 2.04, "Vzz_1e21_V_per_m2": -24.6, "asymmetry": 0, "Vzz_axis": "along c", "contact_hyperfine_field_T": null}}, "mean_isomer_shift_mm_per_s": 3.74}, "ground_state": {"method": "r²SCAN+U", "program": "dft", "energy_above_hull_meV_per_atom": 4, "magnetic_order": "ferromagnetic", "kind_of_order_is_decided_in_this_method": false}, "notes_on_the_results": {"notes": ["At Sn1 the calculation gives a contact hyperfine field of +0.4 T, counted as positive along the crystal's net spin moment.", "At Sn2 the calculation gives a contact hyperfine field of +0.1 T, counted as positive along the crystal's net spin moment.", "By Löwdin's projections, Sn1's valence shell holds 1.87 s and 1.03 p electrons, of which the p orbital along the axis of Vzz holds 0.49 electrons, and the two across it 0.27 each on average; Sn2's valence shell holds 1.81 s and 1.15 p electrons, of which the p orbital along the axis of Vzz holds 0.57 electrons, and the two across it 0.29 each on average. These counts move charge from anions to cations, so they compare only between sites with like neighbours, and to about 0.03 electron. In our tests such counts followed large changes of a gradient, but not always those of about 10%. In a few test crystals an s electron was worth about +3.6 mm/s of shift, and a p electron −0.4.", "The remaining notes are on the crystal's structure and ground state.", "The crystal's relaxation moved far from the starting structure.", "The lowest calculated mixture of competing phases rests on the fitted energy of Ni, with which that metal's compounds are usually off by 0.1 eV for each of its atoms, and seldom by over 0.3. Alloys and other metal-rich compounds of Ni are left out in r²SCAN+U, and one of them might lower the mixture.", "The magnetic order is undecided, since the lowest states are too close to rank with confidence. The spins lie 8.3 Å or more apart and hardly couple, so they would be paramagnetic at all but the lowest temperatures."]}, "run_times": {"this_property": ["r²SCAN single point, 2 runs (36 atoms, spin-polarised): 18 s (25 k-points) and 47 s (98 k-points) on 16 vCPUs (AMD EPYC).", "r²SCAN single point with electric field gradients (36 atoms, 98 k-points, spin-polarised): 72 s on 16 vCPUs (AMD EPYC).", "r²SCAN single point (36 atoms, 98 k-points, spin-polarised): 96 s on 16 vCPUs (AMD EPYC).", "Together these used 62 vCPU-minutes."]}}